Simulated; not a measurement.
{"formula": "FeRhIr6", "space_group": "P4/mmm", "property": "plasma frequency and Fermi velocity", "method": {"name": "r²SCAN", "program": "The DFT code and BoltzTraP2 26.3.1", "known_error": "In our tests on 28 metals, its plasma frequencies missed the measured ones by 13% in the median and were mostly too high, most of all in the magnets Fe and FeSn, at 1.7 and 2.6 times the measured."}, "notes": ["BoltzTraP2 interpolated the bands from 7512 irreducible k-points. The sums over the Fermi surface are at 300 K, without spin–orbit coupling. The plasma frequency is Drude's, unscreened. All electrons are taken to have one mean free path λ, which isn't calculated. Correlations that make electrons heavier are left out.", "These are the figures of the magnetic order that is given, and can change much with that order.", "The remaining notes are on the crystal's structure and ground state.", "r²SCAN puts the magnetic metals Cr, Fe and Co too low in energy beside many of their compounds, so one that has been made can seem unstable, most of all where that element is among its competing phases.", "r²SCAN can give a metal moments that are too large, or that the real one lacks, and can choose the wrong order."], "structure": {"cell": {"a": 3.819, "c": 7.64}, "sites": [["Fe", "1a", 0, 0, 0], ["Rh", "1b", 0, 0, 0.5], ["Ir", "1c", 0.5, 0.5, 0], ["Ir", "1d", 0.5, 0.5, 0.5], ["Ir", "4i", 0, 0.5, 0.2488]], "relaxed_in": "r²SCAN", "starting_structure": "a calculated one from the Alexandria database"}, "values": {"plasma_frequency_eV": 4.7, "rms_fermi_velocity_1e5_m_per_s": 3.75, "resistivity_times_mean_free_path_1e-16_ohm_m2": 9.44, "lowest_plasma_frequency_eV": 4.64, "highest_plasma_frequency_eV": 4.73, "resistivity_times_mean_free_path_along_best_axis_1e-16_ohm_m2": 9.23, "resistivity_times_mean_free_path_along_worst_axis_1e-16_ohm_m2": 9.55}, "ground_state": {"method": "r²SCAN", "program": "dft", "energy_above_hull_meV_per_atom": 25, "magnetic_order": "antiferromagnetic"}, "notes_on_the_results": {"notes": ["The plasma frequency is 4.73 eV in the ab plane and 4.64 along c, with a root mean square of 4.70. On their own k-mesh, these sums have 0.84 states per eV and atom at the Fermi level.", "The resistivity times λ is 9.55 × 10⁻¹⁶ Ω m² in the ab plane and 9.23 along c, with a harmonic mean of 9.44."]}, "run_times": {"this_property": ["r²SCAN single point with band energies, 41 runs (16 atoms, 400 k-points, spin-polarised): from 36 s (bands at 72 k-points) to 88 s (bands at 320 k-points) on 16 vCPUs (AMD EPYC), summing to 42 min.", "BoltzTraP2, band interpolation and Boltzmann transport, 5 runs (16 atoms, 26 bands): from 4 s (166 irreducible k-points) to 41 s (2,754 irreducible k-points) on 4 vCPUs (AMD EPYC), summing to 68 s.", "BoltzTraP2, band interpolation and Boltzmann transport (16 atoms, 26 bands, 7,512 irreducible k-points): 4.0 min on 32 vCPUs (AMD EPYC).", "Together these used 13 vCPU-hours."]}}